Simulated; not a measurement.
{"formula": "GaAlAs2", "space_group": "P-4m2", "property": "a dopant's or impurity's charge states, levels and formation energy", "of": {"defect": "Bi on Ga's site"}, "series": ["Guests on Ga's site in GaAlAs2 (P-4m2)", "Bi on Ga's site in different crystals"], "results": {"r²SCAN": {"method": {"name": "r²SCAN supercell at one k-point, searched from several starting structures in PBEsol, corrected for its size, and set against HSE06's band edges, with the energies of the states that are stable or nearly so from a larger supercell of 96 atoms at four k-points", "program": "VASP 6.6.1 for the supercells and the alignment of the band edges, and our DFT code for the host's permittivities, gap in HSE06 and competing phases, with our own scripts for the search, the relaxations and the size correction", "known_error": "As it's run here, against 16 measured levels of s and p elements on a site (12 in Si or Ge), this method was 0.09 eV off on average, or 7% of the gap (34% at worst), where guessing mid-gap is 31% off. That passed our mark. It gave no value for 2 more. The tests of the method as it's run here weren't blind: the calculation, and our rules for which values count, were refined after results on those cases had been seen, though nothing was fitted to them. Formation energies were checked only for 8 interstitial 3d metals in Si, and were 0.43 eV (16%) from measured ones on average, and mostly too low.", "formation_energies": "They are VASP's, all raised by 0.01 eV, which is our DFT code's difference from it on single points at a charge of 0, each with its own elements. That is because VASP's PAW files here are lighter."}, "values": {"host_band_gap_in_HSE06_eV": 1.85, "stable_charges": [2, 1, 0], "transition_levels": [{"charges": "+2/+1", "above_valence_band_eV": 0.3, "below_conduction_band_eV": 1.55}, {"charges": "+1/0", "above_valence_band_eV": 0.82, "below_conduction_band_eV": 1.03}], "formation_energy_with_fermi_level_at_valence_band_top_eV": {"+2": 0.42, "+1": 0.72, "0": 1.54, "-1": 3.69, "-2": 5.88}, "formation_energy_with_fermi_level_in_mid_gap_eV": 1.54, "growth_for_these_energies": {"favours_the_defect": "most", "chemical_potentials_from_elements_at_0_K_eV": {"Bi": 0.0, "Ga": -0.85}, "in_equilibrium_with": ["solid BiAs (structure by analogy)", "solid GaAs from the Materials Project"]}, "unpaired_electrons": {"+2": 0, "+1": 1, "0": 0}}, "bader_charges": {"method": "Bader's partition of r²SCAN's density in our DFT code, on VASP's structures and spins, in units of e. They are usually much smaller than formal charges.", "by_the_cell's_charge": {"+2": {"guest": 0.62, "atom_that_it_replaces": 0.79, "nearest_neighbours": [{"element": "As", "count": 4, "mean_charge": -1.17, "in_the_perfect_crystal": -1.45}]}, "+1": {"guest": 0.66, "atom_that_it_replaces": 0.79, "nearest_neighbours": [{"element": "As", "count": 4, "mean_charge": -1.31, "in_the_perfect_crystal": -1.45}]}, "0": {"guest": 0.71, "atom_that_it_replaces": 0.79, "nearest_neighbours": [{"element": "As", "count": 4, "mean_charge": -1.44, "in_the_perfect_crystal": -1.45}]}}}, "second_code": {"method": "Our DFT code repeated the stable states in r²SCAN as single points on VASP's structures and spins, with its own PAW files and its own energies of the elements. It then searched each for a lower electronic state, with the spin free and the atoms held. The structures, the band edges, any change in a larger supercell and any hydrogen-like estimate are taken from the first calculation, so those aren't checked.", "levels_above_valence_band": {"(+2/+1)": {"VASP_eV": 0.3, "dft_eV": 0.31, "difference_as_percent_of_the_gap": 0.8}, "(+1/0)": {"VASP_eV": 0.82, "dft_eV": 0.83, "difference_as_percent_of_the_gap": 0.6}}, "formation_energy_from_the_elements_in_mid_gap": {"VASP_eV": 2.39, "dft_eV": 2.39, "difference_as_percent": 0.3}, "search_by_charge": {"+2": "It found no state more than 0.05 eV lower.", "+1": "It found no state more than 0.05 eV lower.", "0": "It found no state more than 0.05 eV lower."}}, "g0w0": {"method": "Our DFT code ran G₀W₀ from r²SCAN, without spin–orbit coupling, on the host's own cell, with a k-mesh of 4×4×3, and on the defect's closed shells, with the supercell's 48 sites and one k-point. A closed shell's quasiparticle gives the level with the atoms held, and our own code corrects that for the cell's size, taking its charge as a point. VASP's energy of the relaxation that follows is added where an electron leaves, and subtracted where one arrives. A level that takes several electrons at once is the mean of its steps. These levels weren't converged in the cell's size or checked against measurements, and a d or f level can depend strongly on the functional from which G₀W₀ starts.", "host's_gap_eV": 2.04, "levels": {"(+2/+1)": {"r²SCAN's_level_as_percent_of_HSE06's_gap": 16, "G₀W₀'s_level_above_its_valence_band_eV": 0.4, "as_percent_of_its_gap": 20, "steps": [{"from_charge": 2, "to_charge": 1, "G₀W₀'s_level_with_the_atoms_held_eV": 0.54, "r²SCAN's_relaxation_energy_eV": 0.15, "change_in_a_larger_supercell_eV": 0.01}]}, "(+1/0)": {"r²SCAN's_level_as_percent_of_HSE06's_gap": 44, "G₀W₀'s_level_above_its_valence_band_eV": 0.93, "as_percent_of_its_gap": 46, "steps": [{"from_charge": 0, "to_charge": 1, "G₀W₀'s_level_with_the_atoms_held_eV": 0.81, "r²SCAN's_relaxation_energy_eV": 0.12}]}}}}, "HSE06": {"method": {"name": "HSE06 supercell at one k-point, with the atoms relaxed from where r²SCAN left them after a search in PBEsol, and corrected for its size, with r²SCAN's changes of energy in a larger supercell of 96 atoms at four k-points", "program": "Our DFT code, after the semilocal runs in VASP 6.6.1, with our own scripts for the search, the relaxations and the size correction", "known_error": "As it's run here, against 18 measured levels of s and p elements on a site (13 in Si or Ge), this method was 0.08 eV off on average, or 9% of the gap (36% at worst), and mostly too high, where guessing mid-gap is 32% off. That passed our mark. The tests of the method as it's run here weren't blind: the calculation, and our rules for which values count, were refined after results on those cases had been seen, though nothing was fitted to them."}, "values": {"host_band_gap_eV": 1.85, "stable_charges": [2, 1, 0], "transition_levels": [{"charges": "+2/+1", "above_valence_band_eV": 0.39, "below_conduction_band_eV": 1.46}, {"charges": "+1/0", "above_valence_band_eV": 0.87, "below_conduction_band_eV": 0.98}], "capture_of_a_carrier": {"check_of_the_relaxation_energy": {"method": "r²SCAN in VASP, on its own structures, corrected for each cell's size", "in_the_first_supercell_at_one_k_point_eV": 0.14, "in_96_atoms_with_four_k_points_eV": 0.12}, "charge_before": 1, "captures": "electron", "zero_phonon_line_eV": 0.98, "relaxation_energy_eV": 0.15, "mean_phonon_energy_meV": 31, "huang_rhys_factor": 4.7, "classical_barrier_to_nonradiative_capture_eV": 1.17, "emission_peak_if_radiative_eV": 0.83, "emission_width_at_300_K_eV": 0.22}}}, "DD-RSH-CAM": {"method": {"name": "DD-RSH-CAM supercell at one k-point, with the atoms relaxed from where r²SCAN left them after a search in PBEsol, and corrected for its size, with r²SCAN's changes of energy in a larger supercell of 96 atoms at four k-points", "program": "Our DFT code, after the semilocal runs in VASP 6.6.1, with our own scripts for the search, the relaxations and the size correction", "known_error": "As it's run here, against 16 measured levels of s and p elements on a site (13 in Si or Ge), this method was 0.10 eV off on average, or 10% of the gap (42% at worst), and mostly too high, where guessing mid-gap is 31% off. That passed our mark. It gave no value for 2 more. The tests of the method as it's run here weren't blind: the calculation, and our rules for which values count, were refined after results on those cases had been seen, though nothing was fitted to them."}, "values": {"host_band_gap_eV": 2.01, "stable_charges": [2, 1, 0], "transition_levels": [{"charges": "+2/+1", "above_valence_band_eV": 0.48, "below_conduction_band_eV": 1.53}, {"charges": "+1/0", "above_valence_band_eV": 0.95, "below_conduction_band_eV": 1.06}]}}}, "formation_energy_from_the_elements_in_mid_gap": {"about": "The guest comes from its element at 0 K, and any atom that it replaces returns to its own, so no compound limits their chemical potentials. The Fermi level is in the middle of HSE06's gap, and each method has its own lowest charge there. The elements have r²SCAN's structures and magnetic orders in each method, but for weak moments and moves worth under 0.05 eV, and any change that r²SCAN found in a larger supercell is added in each. Unless it's noted otherwise, the r²SCAN and rev-vdW-DF2 values are VASP's, shifted by our DFT code's difference from it on single points in r²SCAN. The HSE06 value comes from the same code and supercells as its levels, with no dispersion forces. The rev-vdW-DF2 value comes from single points in VASP on r²SCAN's structures and spins, at each charge within 0.5 eV of the lowest in r²SCAN. HSE06's and rev-vdW-DF2's formation energies haven't been checked against measurements.", "r²SCAN": {"program": "VASP, shifted towards our DFT code", "charge": 0, "energy_eV": 2.39}, "HSE06": {"program": "our DFT code", "charge": 0, "energy_eV": 2.51, "by_charge_with_fermi_level_at_valence_band_top_eV": {"+2": 1.25, "+1": 1.65, "0": 2.51}}, "rev-vdW-DF2": {"program": "VASP, shifted towards our DFT code", "charge": 0, "energy_eV": 2.24}, "agreement": {"on_the_sign": "they agree", "spread_eV": 0.27, "spread_as_percent_of_the_mean_size": 11}}, "explaining_quantities": {"about": "These are for the first supercell, and the charges that came out stable, except those whose energy is only an estimate. Each functional relaxes from the last one's structure, and stops once it's predicted to gain under 8 meV more (16 in r²SCAN, after its first step), so distances may be a few hundredths of an Å off its own minimum, or still the last one's. One k-point can split bonds that should be equal, by as much as 6% for a soft centre in a narrow gap, and so a splitting of that size doesn't show a real distortion. A guest's move off its site may be false too. Orbitals are Kohn–Sham ones at the supercell's one k-point, which misses the band edges, and count from that functional's own valence-band top with no correction for the cell's charge, so they aren't transition levels. The nearest atoms needn't all be bonded.", "host_band_edges_on_r²SCAN's_structure_with_the_mean_potentials_aligned": {"r²SCAN": {"valence_band_top_eV": 0.0, "conduction_band_bottom_eV": 1.45}, "HSE06": {"valence_band_top_eV": -0.2, "conduction_band_bottom_eV": 1.65}}, "host_static_permittivity_in_r²SCAN_principal_values": [11.8, 11.8, 11.8], "r²SCAN": {"moments_and_shares": "within VASP's atomic spheres", "nearest_atoms_of_the_replaced_atom_Å": {"As": [2.46, 2.46, 2.46, 2.46]}, "by_charge": {"+2": {"no_atom_moved_in_this_functional": true, "nearest_atoms_Å": {"As": [2.7, 2.7, 2.7, 2.71]}, "guest_off_its_site_Å": 0.02, "largest_move_of_a_host_atom_Å": 0.25, "the_cell's_moment_μB": 0, "highest_filled_orbital": {"eV": -0.26, "percent_on_the_guest": 1}, "lowest_empty_orbital": {"eV": 0.55, "percent_on_the_guest": 17}}, "+1": {"no_atom_moved_in_this_functional": true, "nearest_atoms_Å": {"As": [2.75, 2.75, 2.75, 2.76]}, "guest_off_its_site_Å": 0.03, "largest_move_of_a_host_atom_Å": 0.31, "the_cell's_moment_μB": 1, "moment_on_the_guest_μB": -0.01, "highest_filled_orbital": {"eV": 0.43, "percent_on_the_guest": 16}, "lowest_empty_orbital": {"eV": 0.82, "percent_on_the_guest": 17}}, "0": {"no_atom_moved_in_this_functional": true, "nearest_atoms_Å": {"As": [2.78, 2.78, 2.79, 2.81]}, "guest_off_its_site_Å": 0.12, "largest_move_of_a_host_atom_Å": 0.43, "the_cell's_moment_μB": 0, "highest_filled_orbital": {"eV": 0.7, "percent_on_the_guest": 16}, "lowest_empty_orbital": {"eV": 2.02, "percent_on_the_guest": 22}}}}, "HSE06": {"moments_and_shares": "Hirshfeld's and Voronoi's, in our DFT code", "nearest_atoms_of_the_replaced_atom_Å": {"As": [2.46, 2.46, 2.46, 2.46]}, "by_charge": {"+2": {"nearest_atoms_Å": {"As": [2.66, 2.66, 2.67, 2.68]}, "guest_off_its_site_Å": 0.01, "largest_move_of_a_host_atom_Å": 0.22, "the_cell's_moment_μB": 0, "highest_filled_orbital": {"eV": -0.3, "percent_on_the_guest": 1}, "lowest_empty_orbital": {"eV": 1.03, "percent_on_the_guest": 11}}, "+1": {"nearest_atoms_Å": {"As": [2.72, 2.73, 2.73, 2.74]}, "guest_off_its_site_Å": 0.02, "largest_move_of_a_host_atom_Å": 0.29, "the_cell's_moment_μB": 1, "moment_on_the_guest_μB": 0.05, "highest_filled_orbital": {"eV": 0.57, "percent_on_the_guest": 10}, "lowest_empty_orbital": {"eV": 1.22, "percent_on_the_guest": 10}}, "0": {"nearest_atoms_Å": {"As": [2.76, 2.78, 2.78, 2.81]}, "guest_off_its_site_Å": 0.09, "largest_move_of_a_host_atom_Å": 0.4, "the_cell's_moment_μB": 0, "highest_filled_orbital": {"eV": 0.79, "percent_on_the_guest": 10}, "lowest_empty_orbital": {"eV": 2.37, "percent_on_the_guest": 12}}}}, "DD-RSH-CAM": {"moments_and_shares": "Hirshfeld's and Voronoi's, in our DFT code", "nearest_atoms_of_the_replaced_atom_Å": {"As": [2.46, 2.46, 2.47, 2.47]}, "by_charge": {"+2": {"nearest_atoms_Å": {"As": [2.66, 2.66, 2.67, 2.67]}, "guest_off_its_site_Å": 0.02, "largest_move_of_a_host_atom_Å": 0.21, "the_cell's_moment_μB": 0, "highest_filled_orbital": {"eV": -0.3, "percent_on_the_guest": 1}, "lowest_empty_orbital": {"eV": 1.18, "percent_on_the_guest": 11}}, "+1": {"nearest_atoms_Å": {"As": [2.72, 2.72, 2.73, 2.73]}, "guest_off_its_site_Å": 0.02, "largest_move_of_a_host_atom_Å": 0.29, "the_cell's_moment_μB": 1, "moment_on_the_guest_μB": 0.06, "highest_filled_orbital": {"eV": 0.61, "percent_on_the_guest": 10}, "lowest_empty_orbital": {"eV": 1.37, "percent_on_the_guest": 10}}, "0": {"nearest_atoms_Å": {"As": [2.75, 2.77, 2.78, 2.81]}, "guest_off_its_site_Å": 0.09, "largest_move_of_a_host_atom_Å": 0.4, "the_cell's_moment_μB": 0, "highest_filled_orbital": {"eV": 0.82, "percent_on_the_guest": 10}, "lowest_empty_orbital": {"eV": 2.44, "percent_on_the_guest": 12}}}}}, "structure": {"host": {"relaxed_in": "r²SCAN", "relaxed_by": "our DFT code", "cell": {"a": 4.014, "c": 5.669}, "sites": [["Ga", "1a", 0, 0, 0], ["Al", "1c", 0.5, 0.5, 0.5], ["As", "2g", 0, 0.5, 0.2507]], "starting_structure": "an ordered model of a disordered alloy, made by putting other elements into a structure from the Materials Project or the Crystallography Open Database and relaxing it with the learned potential PET-OMat"}, "defect_in_r²SCAN": {"supercell_vectors_Å": [[-4.014, -8.028, -5.669], [4.014, -8.028, 5.669], [-8.028, 4.014, 5.669]], "the_16_nearest_atoms_from_the_guest_by_charge_Å": {"+2": [["As", 0.0, 2.19, 1.57], ["As", 0.0, -2.19, 1.58], ["As", 2.22, 0.01, -1.54], ["As", -2.22, 0.01, -1.55], ["Al", 2.01, -2.06, -2.86], ["Al", -2.01, -2.07, -2.87], ["Al", 2.01, 2.09, -2.87], ["Al", -2.0, 2.08, -2.87], ["Ga", 0.01, -4.08, -0.02], ["Ga", 0.0, 4.09, -0.02], ["Al", 2.08, 2.0, 2.91], ["Al", 2.09, -1.99, 2.91], ["Al", -2.07, 2.0, 2.91], ["Al", -2.08, -1.99, 2.91], ["Ga", 4.1, 0.0, 0.08], ["Ga", -4.1, -0.01, 0.07]], "+1": [["As", -0.03, 2.23, 1.59], ["As", -0.03, -2.24, 1.59], ["As", -2.24, -0.02, -1.59], ["As", 2.24, -0.02, -1.61], ["Ga", 4.06, -0.01, 0.04], ["Ga", -0.04, 4.06, -0.03], ["Al", 2.04, 2.02, 2.89], ["Al", 2.0, 2.05, -2.9], ["Al", 2.04, -2.04, 2.89], ["Ga", -0.01, -4.08, -0.02], ["Al", -2.05, 2.04, -2.9], ["Al", 2.0, -2.08, -2.9], ["Al", -2.1, 2.01, 2.89], ["Al", -2.1, -2.04, 2.88], ["Ga", -4.11, -0.04, 0.0], ["Al", -2.05, -2.08, -2.9]], "0": [["As", -0.13, 2.27, 1.6], ["As", -2.29, 0.0, -1.59], ["As", -0.14, -2.27, 1.62], ["As", 2.23, 0.01, -1.71], ["Ga", 3.96, 0.02, 0.02], ["Al", 1.92, -2.04, 2.88], ["Al", 1.93, 2.08, 2.87], ["Ga", -0.1, -4.05, 0.0], ["Al", 1.93, -2.05, -2.92], ["Ga", -0.13, 4.06, -0.02], ["Al", 1.93, 2.07, -2.93], ["Al", -2.14, 2.04, -2.89], ["Al", -2.14, -2.04, -2.89], ["Al", -2.18, 2.05, 2.88], ["Ga", -4.16, -0.02, -0.03], ["Al", -2.19, -2.03, 2.89]]}}}, "notes": {"on all the methods": ["Charges from +2 to −4 were calculated, in a supercell of 48 atoms whose images lie 10.6 Å apart. There, at one mean-value k-point, away from Γ, VASP relaxed 59 defect structures with PBEsol, and then, with r²SCAN, the best at each charge that the defect held. A relaxation stops, often at its first step in the second functional, once it is predicted to gain under 4 meV more in the first or 8 meV in the second (16 after its first step), and that gain is counted. One that runs out of steps may have up to 50 meV left. The size correction (after Kumagai and Oba) uses a static permittivity of 11.8. Of the structures in PBEsol, 24 began from random distortions, at charges of +2, +1, 0 and −1. Where PBEsol left other forms near the best there, the lowest few were relaxed in r²SCAN too. Last, ten in PBEsol began from the best structure of a nearby charge. That stage found no clearly lower state that is counted.", "Only the nearest neighbours are listed, so longer bonds may be left out.", "Every value leaves out spin–orbit coupling, which in r²SCAN narrows the host's gap by 0.10 eV (7%).", "The host was relaxed with its symmetry kept. On a coarser k-mesh that both codes took, VASP's gap with the supercell's PAW files differs from our DFT code's in HSE06 by −0.003 eV (−0.2%), and in DD-RSH-CAM by −0.003 eV (−0.2%).", "DD-RSH-CAM's share of exact exchange comes from the electronic permittivity in r²SCAN, and wasn't made self-consistent. Fitted to the screening in the random-phase approximation on r²SCAN's bands, its inverse range is 1.20 Å⁻¹.", "The search can still miss a lower structure. In 91 settled defects of a random sample, twelve further random starting structures at each charge that they held lowered the least energy at some Fermi level by over 0.1 eV in 11, in r²SCAN's first supercell. The median of those falls was 0.4 eV (17% of the gap), and the largest 1.9 eV. Counting unstable charges too, 27 of 424 states fell by over 0.1 eV. This record's values include no such further random structures.", "To scale any error here, 0.1 eV is 5.4% of this crystal's gap in HSE06. The tests and other runs of ours that the methods' notes cite mostly used earlier builds of the programs."], "on r²SCAN": ["Aligned by the mean electrostatic potential, HSE06's valence-band top lies 0.20 eV below r²SCAN's, and its conduction-band bottom 0.19 eV above r²SCAN's, whose gap is 1.45 eV with the supercell's settings. Unless it is said below, a deep level stays put while those edges move, so its depth changes by that edge's shift.", "With r²SCAN, VASP also relaxed the states that are stable or nearly so in a larger supercell, of 96 atoms whose images lie 13.9 Å apart, and corrected them likewise. That changed their energies by −0.05 eV at +2, −0.04 eV at +1, −0.03 eV at 0 and −0.02 eV at −1. In that cell they and the perfect crystal were last relaxed with four k-points in place of one, which by itself changed their energies by up to 0.17 eV. The results include those changes, while the structures and the relaxation that follows a capture are the first cell's. Any other charge takes the change of the nearest one that was repeated. Counting from the valence-band top, the first cell alone gave (+2/+1) at 0.29 eV; (+1/0) at 0.82 eV.", "No negative state was found to be stable in the gap (though the crossing (0/−1) lies only 0.30 eV inside the conduction band).", "At a charge of +2, it has 4 As at 2.70 Å, where Ga had 4 As at 2.46 Å. At a charge of +1, with one unpaired electron and 77% of the atoms' spin on four As, it has 4 As at 2.75 Å, where Ga had 4 As at 2.46 Å. At a charge of 0, it has 4 As at 2.78 to 2.81 Å, where Ga had 4 As at 2.46 Å.", "At a charge of −2 it or the atoms near it can rearrange, but the best such structure that was found misses being stable by 0.64 eV where it comes nearest: it has 4 As at 2.75 to 3.26 Å and 1 Al at 2.98 Å, where Ga had 4 As at 2.46 Å, and lies 0.9 Å off the site, and one As atom has moved 1.1 Å away from the defect's site.", "These energies put the crystal 4 meV per atom above its competing phases of other formulas, which is within the functional's error, so it is taken as level with them, which narrows the chemical potentials' range or fixes them.", "The atoms then move, by 2.1 amu^½ Å in mass-weighted distance, and give 0.14 eV to phonons, so the emission peaks at 0.88 eV. Of that relaxation, 0.03 eV is the correction for the cell's size, mostly for the ions' polarisation beyond it. The motion and its forces are only those within the cell. By the forces that set off that motion, the phonons' mean energy is 32 meV, and so the Huang–Rhys factor is 4.4. That makes the band 0.16 eV wide at half its height in the cold, and 0.22 eV at 300 K. The two states' parabolas cross 1.4 eV up, which is the classical barrier to capture without light. Any error in HSE06's gap passes into these energies. Stiff modes rule the phonons' mean energy, so the Huang–Rhys factor is a lower bound. In our tests of an earlier version of this method in GaN, emission peaks were 0.15 to 0.9 eV too low, or 4 to 26% of its gap.", "Spin–orbit coupling is left out, and could move a level in the 6p shell of Bi by half an eV or more, though hardly one in its 6s shell. That near the valence-band top, and at so high a charge, (+2/+1) may not lie in the gap at all, given the error of the correction for the cell's size.", "With the Fermi level at the valence-band top, the formation energy is 8.55 eV at a charge of −3 and 11.34 eV at −4. By these runs those charges are never stable, and in a larger cell the defect may not keep them.", "The chemical potentials rest on energies at 0 K in r²SCAN, by our DFT code, of the elements, the host and any competing phases, each relaxed within its symmetry and searched for lower magnetic states in small cells. Those phases were picked from lists of known and predicted crystals by earlier calculations and learned potentials' estimates, so one may have been missed. Unmeasured cells that seem to be only the host with a little of the guest weren't counted.", "The formation energy depends only on the difference between the two chemical potentials, and other pairs may give the same.", "The potentials depend on a compound of which our lists have no measured structure. If it isn't really so stable, the defect would usually cost less."], "on HSE06": ["Our DFT code then relaxed the perfect cell and seven of the defect's structures in HSE06, on the same lattice. The perfect cell's atoms hardly moved. The valence-band top and the gap of 1.85 eV are HSE06's by our DFT code for the crystal's own cell, whose atoms were relaxed likewise, but on a k-mesh and with its symmetry kept. That hardly changed the gap.", "At each structure's end our DFT code searched for a lower electronic state, with the net spin free. The atoms were held in that search, so it can miss a state that is lower only once they have moved. For the states that count it found none more than 0.03 eV lower.", "With r²SCAN, VASP also relaxed the states that are stable or nearly so in a larger supercell, of 96 atoms whose images lie 13.9 Å apart, and corrected them likewise. That changed their energies by −0.05 eV at +2, −0.04 eV at +1, −0.03 eV at 0 and −0.02 eV at −1. In that cell they and the perfect crystal were last relaxed with four k-points in place of one, which by itself changed their energies by up to 0.17 eV. HSE06 wasn't run in that cell, and its energies at those charges are given the same changes. Any other charge takes the change of the nearest one that was repeated.", "As the Fermi level rises through the gap, the defect's charge goes from +2 to +1, then 0. (+2/+1) lies 0.39 eV above the valence-band top and 1.46 eV below the conduction-band bottom. (+1/0) lies 0.87 eV above the valence-band top and 0.98 eV below the conduction-band bottom. No negative state was found to be stable in the gap (though the crossing (0/−1) lies only 0.30 eV inside the conduction band).", "Counting from the valence-band top, the study from r²SCAN's energies, in the same gap, has (+2/+1) at 0.30 eV; (+1/0) at 0.82 eV.", "At a charge of +2, it has 4 As at 2.67 Å, where Ga had 4 As at 2.46 Å. At a charge of +1, with one unpaired electron and 62% of the atoms' spin on four As, it has 4 As at 2.73 Å, where Ga had 4 As at 2.46 Å. At a charge of 0, it has 4 As at 2.76 to 2.81 Å, where Ga had 4 As at 2.46 Å.", "At a charge of −2 it can rearrange, but the best such structure that was found misses being stable by 0.57 eV where it comes nearest: it has 4 As at 2.73 to 3.21 Å and 1 Al at 2.96 Å, where Ga had 4 As at 2.46 Å, and lies 0.9 Å off the site, and one As atom has moved 1.1 Å away from the defect's site.", "The defect's own relaxation in HSE06 gained 0.01 eV at +2, 0.00 eV at +1, 0.00 eV at 0, 0.01 eV at −1, 0.01 eV at −2, 0.02 eV at −3 and 0.02 eV at −4.", "At a charge of +1 the defect can capture an electron from the conduction-band bottom, which frees 0.98 eV. The atoms then move, by 1.9 amu^½ Å in mass-weighted distance, and give 0.15 eV to phonons, so the emission peaks at 0.83 eV. Of that relaxation, 0.03 eV is the correction for the cell's size, mostly for the ions' polarisation beyond it. The motion and its forces are only those within the cell. By the forces that set off that motion, the phonons' mean energy is 31 meV, and so the Huang–Rhys factor is 4.7. That makes the band 0.16 eV wide at half its height in the cold, and 0.22 eV at 300 K. The two states' parabolas cross 1.2 eV up, which is the classical barrier to capture without light. Any error in HSE06's gap passes into these energies. Stiff modes rule the phonons' mean energy, so the Huang–Rhys factor is a lower bound. This hybrid's light, as it's calculated here, wasn't checked against measurement.", "Spin–orbit coupling is left out, and could move a level in the 6p shell of Bi by half an eV or more, though hardly one in its 6s shell."], "on DD-RSH-CAM": ["Our DFT code then relaxed the perfect cell and seven of the defect's structures in DD-RSH-CAM, on the same lattice. The perfect cell's atoms moved by up to 0.01 Å, which gained 0.01 eV, and the defect's structures were given the same moves beforehand. The valence-band top and the gap of 2.01 eV are DD-RSH-CAM's by our DFT code for the crystal's own cell, whose atoms were relaxed likewise, but on a k-mesh and with its symmetry kept. That narrowed the gap by 0.01 eV. DD-RSH-CAM's share of exact exchange falls from 100% at short range to 10% at long range, which is the inverse of the crystal's electronic permittivity, and is half way between at 0.4 Å.", "At each structure's end our DFT code searched for a lower electronic state, with the net spin free. The atoms were held in that search, so it can miss a state that is lower only once they have moved. For the states that count it found none more than 0.03 eV lower.", "With r²SCAN, VASP also relaxed the states that are stable or nearly so in a larger supercell, of 96 atoms whose images lie 13.9 Å apart, and corrected them likewise. That changed their energies by −0.05 eV at +2, −0.04 eV at +1, −0.03 eV at 0 and −0.02 eV at −1. In that cell they and the perfect crystal were last relaxed with four k-points in place of one, which by itself changed their energies by up to 0.17 eV. DD-RSH-CAM wasn't run in that cell, and its energies at those charges are given the same changes. Any other charge takes the change of the nearest one that was repeated.", "No negative state was found to be stable in the gap (though the crossing (0/−1) lies only 0.16 eV inside the conduction band).", "Counting from the valence-band top, the study from r²SCAN's energies, in HSE06's gap of 1.8 eV, has (+2/+1) at 0.30 eV; (+1/0) at 0.82 eV.", "At a charge of +2, it has 4 As at 2.66 Å, where Ga had 4 As at 2.46 Å. At a charge of +1, with one unpaired electron and 61% of the atoms' spin on four As, it has 4 As at 2.73 Å, where Ga had 4 As at 2.46 Å. At a charge of 0, it has 4 As at 2.75 to 2.81 Å, where Ga had 4 As at 2.46 Å.", "At a charge of −2 it can rearrange, but the best such structure that was found misses being stable by 0.31 eV where it comes nearest: it has 4 As at 2.74 to 3.21 Å and 1 Al at 2.97 Å, where Ga had 4 As at 2.46 Å, and lies 0.9 Å off the site, and one As atom has moved 1.1 Å away from the defect's site.", "The defect's own relaxation in DD-RSH-CAM gained 0.01 eV at +2, 0.00 eV at +1, 0.00 eV at 0, 0.01 eV at −1, 0.02 eV at −2, 0.03 eV at −3 and 0.03 eV at −4.", "The atoms then move, by 2.0 amu^½ Å in mass-weighted distance, and give 0.16 eV to phonons, so the emission peaks at 0.91 eV. Of that relaxation, 0.03 eV is the correction for the cell's size, mostly for the ions' polarisation beyond it. The motion and its forces are only those within the cell. By the forces that set off that motion, the phonons' mean energy is 30 meV, and so the Huang–Rhys factor is 5.2. That makes the band 0.16 eV wide at half its height in the cold, and 0.22 eV at 300 K. The two states' parabolas cross 1.3 eV up, which is the classical barrier to capture without light. Any error in DD-RSH-CAM's gap passes into these energies. Stiff modes rule the phonons' mean energy, so the Huang–Rhys factor is a lower bound. This hybrid's light, as it's calculated here, wasn't checked against measurement.", "Spin–orbit coupling is left out, and could move a level in the 6p shell of Bi by half an eV or more, though hardly one in its 6s shell."]}, "run_times": ["HSE06 single point, with a search for lower states, in our DFT code, 2 runs (48 atoms): 46 to 100 s each on 8 vCPUs (AMD EPYC).", "HSE06 relaxation, with a search for lower states, in our DFT code, 8 runs (48 atoms): 65 to 699 s each on 8 vCPUs (AMD EPYC, Intel Xeon).", "HSE06 band edges of the host in our DFT code (4 atoms): 5 s on 16 vCPUs (AMD EPYC).", "HSE06 relaxation of the host's own cell in our DFT code (4 atoms): 9 s on 8 vCPUs (AMD EPYC).", "HSE06 band edges of the host in our DFT code (4 atoms): 15 s on 8 vCPUs (Intel Xeon).", "DD-RSH-CAM single point, with a search for lower states, in our DFT code, 2 runs (48 atoms): 183 to 369 s each on 8 vCPUs (AMD EPYC, Intel Xeon).", "DD-RSH-CAM relaxation, with a search for lower states, in our DFT code, 8 runs (48 atoms): 120 to 1,188 s each on 8 vCPUs (AMD EPYC, Intel Xeon).", "DD-RSH-CAM band edges of the host in our DFT code (4 atoms): 6 s on 16 vCPUs (AMD EPYC).", "DD-RSH-CAM relaxation of the host's own cell in our DFT code (4 atoms): 11 s on 8 vCPUs (AMD EPYC).", "DD-RSH-CAM band edges of the host in our DFT code (4 atoms): 22 s on 8 vCPUs (Intel Xeon).", "HSE06 single point of a reference in our DFT code, 2 runs (2 to 4 atoms): 16 to 23 s each on 8 vCPUs (AMD EPYC).", "r²SCAN single point, with a search for lower states, in our DFT code, 4 runs (48 atoms): 27 to 96 s each on 8 vCPUs (AMD EPYC).", "r²SCAN single point of a reference in our DFT code, 2 runs (2 to 4 atoms): 3 to 4 s each on 8 vCPUs (AMD EPYC).", "G₀W₀ of the host in our DFT code (4 atoms): 7 s on 16 vCPUs (AMD EPYC).", "G₀W₀ of a doped supercell in our DFT code, 2 runs (48 atoms): 55 to 69 s each on 16 vCPUs (AMD EPYC)."]}